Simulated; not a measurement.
{"formula": "La2Pt2Te", "space_group": "P4/mbm", "property": "orbital make-up of the electronic states", "method": {"name": "r²SCAN+rVV10, with Löwdin's projections of the states", "program": "our DFT code", "known_error": "In our tests on 61 crystals, our DFT code and VASP agreed within 0.05 eV on a centre and 1 point on a share nine times in ten, but another choice of orbitals often changes a share by 10 to 60% of itself, and typically moves a centre by 0.1 eV, or by 0.3 for an early metal's d and 0.7 for a metal's p."}, "notes": ["Our DFT code projects the states on free atoms' orbitals, made orthogonal by Löwdin's method, and our own script averages over energy, so counts and shares are approximate.", "A shell's centre is the mean energy of the middle 80% of its filled states, over all its element's atoms, and its marks are the means around their 10% and 90% points. Its count includes its share of the bonds, so a formally empty shell has one too.", "Energies are from the Fermi level, and states are counted down to −12 eV, or −17 for La 5d, Te 5s and Te 5p. A shell may have gaps between its marks, so its centre is a mean and needn't be a level. Weight in a distant band can pull a mark far out, and the centre too.", "Densities of states are of both spins, and are converged to about 5%, except beside narrow peaks and in dips. Those at the Fermi level are averaged over about 0.1 eV, so beside a steep edge they take in its tail.", "The rest of the states lies in shells that aren't named, such as most elements' outer s, or in no orbital, as between the atoms. Most metals' empty p shells aren't projected on, so their neighbours' counts and shares take in part of that weight.", "The d shell of La is wide enough to take in part of the neighbours' states, so its weight in the filled states and at the Fermi level can be too high.", "The f shell of La is empty in the free atom, so its count is mixed in from other states, and its weight in the filled states and at the Fermi level depends much on the projection.", "These states are calculated without spin–orbit coupling, which would split Pt 5d and Te 5p."], "values": {"filled_shells": {"La 5d": {"electrons_per_atom": 2.1, "centre_eV": -3.2, "lower_mark_eV": -6.0, "upper_mark_eV": -0.6}, "La 4f": {"electrons_per_atom": 0.2, "centre_eV": -2.36, "lower_mark_eV": -4.3, "upper_mark_eV": -0.5}, "Pt 5d": {"electrons_per_atom": 9.0, "centre_eV": -3.25, "lower_mark_eV": -4.5, "upper_mark_eV": -1.9}, "Te 5s": {"electrons_per_atom": 1.7, "centre_eV": -11.79, "lower_mark_eV": -12.1, "upper_mark_eV": -8.2}, "Te 5p": {"electrons_per_atom": 4.3, "centre_eV": -3.48, "lower_mark_eV": -5.3, "upper_mark_eV": -1.1}}, "states_at_the_fermi_level_per_eV_per_atom": 0.3, "mean_states_per_eV_per_atom_in_ranges_from_the_fermi_level": {"−1.5 to 0 eV": 0.45, "−0.3 to 0 eV": 0.28, "0 to 0.3 eV": 0.33, "0 to 1.5 eV": 0.53}, "shares_at_the_fermi_level_percent": {"La 5d": 44, "Pt 5d": 12, "Te 5p": 10, "La 4f": 7, "Te 5s": 1, "the rest": 26}, "states_at_the_fermi_level_per_eV_per_atom_of_its_element": {"La 5d": 0.33, "La 4f": 0.049, "Pt 5d": 0.088, "Te 5s": 0.019, "Te 5p": 0.15}}, "structure": {"cell": {"a": 7.985, "c": 3.898}, "sites": [["La", "4g", 0.1776, 0.6776, 0], ["Pt", "4h", 0.3779, 0.8779, 0.5], ["Te", "2b", 0, 0, 0.5]], "relaxed_in": "r²SCAN+rVV10", "starting_structure": "a calculated one from the Alexandria database"}, "ground_state": {"method": "r²SCAN+rVV10", "program": "our DFT code", "energy_above_hull_meV_per_atom": 88, "magnetic_order": "none"}, "notes_on_the_results": {"notes": ["Within 1.5 eV of the Fermi level the density of states, per eV and atom and averaged over about 0.1 eV, is highest (1.04) at the upper end of that range. Within 1.5 eV of the Fermi level it is lowest (0.28) at −0.10 eV."]}, "run_times": {"this_property": ["Our DFT code, r²SCAN+rVV10 single point with density of states (10 atoms, 225 k-points, 1,377-point k-mesh for the density of states): 25 s on 16 vCPUs (AMD EPYC)."]}}